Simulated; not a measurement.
{"formula": "EuV2O2F8", "space_group": "P-1", "property": "relaxed structure and formation energy", "method": {"name": "r²SCAN+rVV10", "program": "dft", "known_error": "On layered crystals in our tests, it missed measured formation enthalpies by 0.08 eV per atom and volumes by 1.9% on average; but in 131 F-rich crystals, r²SCAN+rVV10, mostly without a U, made every volume smaller than the measured one, by 6% on average. Its competing phases and elements may have used any of our builds. Put on one zero, their energies agreed within 0.13 meV per atom in nine of ten, but about one magnetic run in fifty ended in another state."}, "notes": ["A learned potential took the relaxation's first steps, and DFT finished it. No distortion of lower symmetry was looked for, except any that an order of spins or orbitals brings, so the crystal may be unstable against one.", "The hull is built from a list of measured and predicted phases of these elements, in the same method. Most of those were relaxed by a learned potential and then loosely by DFT, which in a few left the potential's cell as it was.", "In our tests the cohesive energies of 22 transition metals missed by 0.4 eV per atom on average, and a compound carries its elements' errors in proportion.", "The states at the Fermi level are averaged over about 0.1 eV.", "A label such as F1 counts that element's sites, in the structure's order.", "Our list of phases has no other structure of this formula, so none was compared.", "r²SCAN can make the volume of a compound of divalent Eu 5% too small. It also binds trivalent Eu too weakly, by about 0.6 eV for each Eu atom beyond its usual error, in our test against measurement."], "caution": "Some of these results are doubtful; see the notes after them.", "structure": {"cell": {"a": 4.873, "b": 5.303, "c": 6.925, "alpha": 106.29, "beta": 106.17, "gamma": 90.6}, "sites": [["Eu", "1a", 0, 0, 0], ["V", "2i", 0.3472, 0.3504, 0.7339], ["O", "2i", 0.3688, 0.2787, 0.5055], ["F", "2i", 0.0157, 0.166, 0.7133], ["F", "2i", 0.1551, 0.6474, 0.7615], ["F", "2i", 0.3188, 0.4263, 0.0962], ["F", "2i", 0.4675, 0.9111, 0.1661]], "relaxed_in": "r²SCAN+rVV10", "before_relaxation": {"source": "a guess, made by putting other elements into another crystal's structure, and relaxing or resizing it with learned potentials", "space_group": "P-1", "cell": {"a": 5.191, "b": 5.22, "c": 7.7, "alpha": 106.69, "beta": 106.19, "gamma": 90.46}, "sites": [["Eu", "1a", 0, 0, 0], ["V", "2i", 0.3545, 0.3513, 0.7588], ["O", "2i", 0.3459, 0.3298, 0.5495], ["F", "2i", 0.0855, 0.1019, 0.7364], ["F", "2i", 0.1195, 0.6086, 0.8094], ["F", "2i", 0.3616, 0.3787, 0.0861], ["F", "2i", 0.4064, 0.895, 0.1823]]}}, "values": {"formation_energy_eV_per_atom": -3.308, "energy_above_hull_meV_per_atom": 0, "cohesive_energy_eV_per_atom": 5.24, "band_gap_eV": 0.0, "states_at_fermi_level_per_eV_per_atom": 0.67, "unenhanced_sommerfeld_coefficient_mJ_per_K2_per_mol_of_atoms": 1.58, "density_g_per_cm3": 4.43, "volume_Å3_per_atom": 12.63, "magnetic_order": "ferromagnetic", "kind_of_order_is_decided_in_this_method": false, "net_moment_μB_per_formula_unit": 7.0, "dimensions_of_bonding": 2, "is_polar": false, "nearest_neighbours_Å": {"V–O": 1.55, "V–F": 1.83, "Eu–F": 2.37}, "neighbours": {"Eu": "8 F (2 at 2.37, 4 at 2.41 and 2 at 2.54 Å) [EuF₈ cube; 2 more F at 3.20 Å]", "V": "1 O at 1.55 Å and 5 F (4 at 1.83 to 1.88 and 1 at 2.47 Å)", "O": "1 V at 1.55 Å", "F1, F2 and F4": "1 V at 1.83 to 1.85 Å and 1 Eu at 2.37 to 2.41 Å", "F3": "2 V at 1.88 and 2.47 Å and 1 Eu at 2.54 Å"}, "shortest_distances_of_other_pairs_Å": {"V–V": 3.45, "Eu–V": 3.65}, "lowest_mixture_of_other_formulas": [{"formula": "VOF3", "space_group": "P-1", "share_of_atoms": 0.385, "formation_energy_eV_per_atom": -2.891, "structure_is_from": "our own calculations"}, {"formula": "EuF3", "space_group": "P6_3cm", "share_of_atoms": 0.308, "formation_energy_eV_per_atom": -4.071, "structure_is_by_analogy": true}, {"formula": "VOF2", "space_group": "Cc", "share_of_atoms": 0.308, "formation_energy_eV_per_atom": -3.049, "structure_is_from": "our own calculations"}], "energy_above_that_mixture_meV_per_atom": -5}, "notes_on_the_results": {"notes": ["The crystal's relaxation moved far from the starting structure.", "Through its 8 F, Eu shares edges with 2 V, and corners with 6 V. Through its 1 O and 5 F, V shares edges with 1 Eu and 1 V, and corners with 3 Eu.", "The strongest bonds, judged by their lengths, form layers, and the shortest contact between those is O–O at 2.69 Å.", "The formation energy is relative to distorted bcc Eu (antiferromagnetic in r²SCAN+rVV10), bcc V, O₂ molecules and F₂ molecules.", "The EuF₃ in the mixture lies 9 meV per atom below a measured form, which is in space group Pnma (COD 1532444).", "Its Eu has a moment of about 6 μB, which marks it as trivalent, or nearly so. The real trivalent ion has no moment in its ground state, since its orbital moment, which is left out here, cancels its spin. r²SCAN+rVV10 also puts its one empty majority-spin 4f level at or just above the Fermi level, which closes any real gap or makes it far too narrow.", "The magnetic order is undecided, since the lowest states are too close to rank with confidence.", "Its Fermi level lies about 0.1 eV above a gap of about 0.4 eV, with 1 electron between them for every 13 atoms. r²SCAN puts europium's filled 4f states too high, which often closes a gap, and then makes its magnetic order unreliable. In that functional the crystal's electrons nearly fill whole bands, so the real one may well be a semiconductor.", "r²SCAN+rVV10 can choose the wrong magnetic order in a metal."]}, "run_times": {"relaxation_and_ground_state": ["The learned potential PET-OMat, first guess at the structure, which DFT may not use (13 atoms): 13 s on 4 vCPUs (AMD EPYC).", "r²SCAN+rVV10 single point, 28 runs (spin-polarised): from 9 s (13 atoms, 120 k-points, light settings) to 28 s (26 atoms, 60 k-points, light settings) on 16 vCPUs, summing to 8.0 min.", "r²SCAN+rVV10 relaxation, 7 runs (spin-polarised): from 40 s (13 atoms, 240 k-points, 2 steps) to 87 s (13 atoms, 624 k-points, 2 steps) on 16 vCPUs, summing to 6.6 min.", "r²SCAN+rVV10 single point with band energies, 4 runs (13 atoms, 624 k-points, spin-polarised): from 32 s (bands at 59 k-points) to 69 s (bands at 371 k-points) on 16 vCPUs, summing to 3.3 min.", "Together these used 4.8 vCPU-hours."]}}